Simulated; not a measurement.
{"formula": "CuAlSeS", "space_group": "I2_12_12_1", "property": "elastic stiffness", "method": {"name": "r²SCAN, from the stresses under strains of about 1% with the atoms relaxed, at 0 K", "program": "dft", "known_error": "In our tests of r²SCAN on semiconductors and insulators without moments, the bulk modulus was typically 6% from the measured one (167 crystals), and the shear modulus 4%, mostly too high (57)."}, "notes": ["The constants are the independent ones, in Voigt's notation, with x along a and y in the plane of a and b.", "The first three moduli are a polycrystal's, as Hill's means of Reuss's and Voigt's bounds, and they give the sound speeds and the Debye temperature. The hydrostatic bulk modulus is a single crystal's, in the limit of zero pressure. The minimum conductivity is Cahill's estimate of what vibrations alone would carry in the same solid fully disordered, at high temperature, and isn't the crystal's.", "An elastically stable crystal can still have unstable vibrations.", "The remaining notes are on the crystal's structure and ground state.", "r²SCAN puts Cu's and Ag's filled d levels too high, so such a compound's gap is typically 0.6 to 1.1 eV too narrow, and can close."], "structure": {"cell": {"a": 5.446, "b": 5.435, "c": 10.767}, "sites": [["Cu", "4c", 0, 0.25, 0.1395], ["Al", "4c", 0, 0.25, 0.6297], ["Se", "4b", 0.25, 0.4978, 0], ["S", "4a", 0.2614, 0, 0.25]], "relaxed_in": "r²SCAN", "starting_structure": "a calculated one from the Materials Project"}, "values": {"bulk_modulus_GPa": 79.6, "shear_modulus_GPa": 34.5, "young_modulus_GPa": 90.5, "poisson_ratio": 0.31, "elastically_stable": true, "elastic_constants_GPa": {"C11": 106, "C12": 63.7, "C13": 66.1, "C22": 108, "C23": 65.8, "C33": 111, "C44": 46.2, "C55": 48.0, "C66": 47.6}, "density_g_per_cm3": 4.2, "hydrostatic_bulk_modulus_GPa": 79.6, "bulk_modulus_bounds_GPa": [79.6, 79.6], "shear_modulus_bounds_GPa": [32.0, 37.0], "universal_anisotropy_index": 0.78, "bulk_over_shear_modulus": 2.31, "young_moduli_along_x_y_z_GPa": [57.8, 60.2, 60.2], "linear_compressibilities_along_x_y_z_per_TPa": [4.51, 4.29, 3.77], "longitudinal_sound_speed_km_per_s": 5.47, "transverse_sound_speed_km_per_s": 2.87, "mean_sound_speed_km_per_s": 3.21, "debye_temperature_K": 352, "minimum_lattice_thermal_conductivity_W_per_m_K": 0.85}, "ground_state": {"method": "r²SCAN", "program": "dft", "energy_above_hull_meV_per_atom": 9, "magnetic_order": "none"}, "run_times": {"this_property": ["r²SCAN relaxation in a fixed cell for the elastic constants, 6 runs (8 atoms, 128 k-points, 5 steps): 14 to 28 s each on 16 vCPUs, summing to 2.1 min."]}}